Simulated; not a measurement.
{"step": "MoH2Cp2* + H* → MoH2(Cp)* + CpH*", "covered_by": "H*, 20 in the cell, or 11.4 a nm²", "abbreviations": {"CpH": "cyclopentadiene, C5H6", "Cp": "cyclopentadienyl, C5H5"}, "face": "Mo(110)", "about": "Part of a network of reactions for the thermal atomic layer deposition of Mo on itself. The slab was cut from the crystal at rev-vdW-DF2's lattice (a = 3.149 Å), and is 6.7 Å thick, with its lowest 50% of atoms held. In rev-vdW-DF2's tests of this slab with Cl, CO and an adatom, a finer k-mesh than the energies' moved an energy of adsorption by up to 0.03 eV (1.5%), a wider cell (where the site was the same) by 0.02 eV (0.8%), and more held layers by 0.02 eV (0.9%), where the percentages are of those energies' mean size. ", "method": "Plane-wave PAW DFT in our DFT code. rev-vdW-DF2 made the structures and vibrations, from starts that learned potentials proposed, and r²SCAN+rVV10, optB88-vdW and RPBE are single points on those structures. optB88-vdW is close kin to rev-vdW-DF2, so their agreement shows little. RPBE has no dispersion, so it binds large fragments too weakly, to the slab and to each other. A star marks what is adsorbed. Energies are electronic, with no zero-point energy unless they say so. PET-MAD ran with D3 dispersion. The slab is Mo100, with its lowest 50 atoms held, in a cell of 1.75 nm² by 25 Å, with a dipole correction. Its k-mesh is 2×2 shifted for structures and 3×3 for energies, which are extrapolated from a Gaussian smearing of 0.2 eV. Each energy had a search for lower electronic states. rev-vdW-DF2's also tested for a magnet, and the other methods have spin only where it found one. In a bond or a structure the slab's atoms are marked (s) and the layer's (l), and z is from the slab's highest atom under the layer alone. Atoms count as bonded within 1.22 times the sum of their covalent radii plus 0.1 Å, and hollows of different stacking aren't told apart. Wavenumbers are with the slab held still, so by the reduced mass the stretch of a bond to one of its atoms is too low, by up to about half where that atom is much the lighter. The layer is held still too, so the stretch of a heavy atom's bond to one of its light atoms can be several times too low. The layer's copies are spectators, and whatever the equation names is added to them. Every structure has that same count, which stay whole on the slab but are arranged anew, and its energy is taken against the layer alone, as its own search arranged it, which needn't be the lowest way. What is added can squeeze the spectators into the rest of a small cell, which can cost more than on a wide face at this coverage. Only a metal atom that is added, bare or in a complex, may bond to spectators, and not if one of its ligands is their like. Any other bond to one counts as another species, and so as another step. Whether such a layer would form, or last at a process's temperature, isn't tested here. Each reactant and product is at its lowest found, in a cell of its own with the whole layer. But MoH2Cp2* was sought by landing the free molecule, so a lower form may lie behind a barrier. A path may pass through such a form, and the values still count from the given one.", "the_layer_alone_in_rev-vdW-DF2": {"copies_by_their_bonds": {"H to 3 Mo": 20}}, "search": "The learned potential PET-MAD began 32 scans, tried tops in 48 further arrangements of the spectators, and refined the lowest. A further search put DFT's top on the clean face among the spectators. Another search began from a low pose of MoH2Cp2* that DFT had relaxed. DFT tried only the lowest few paths, and a lower one may exist. Moves between sites, of the spectators too, are taken to be faster than the step.", "known_errors": ["Against 15 barriers of small molecules on Ru, Rh, Ir and NiAl, derived from measurements (three are those of functionals that match molecular beams, one of them RPBE), the mean absolute error was 0.41 eV (46% of the mean size) in rev-vdW-DF2, 0.50 (55%) in r²SCAN+rVV10, 0.35 (39%) in optB88-vdW and 0.16 (18%) in RPBE. On average rev-vdW-DF2 put the 7 from the gas 0.56 eV (77%) too low, the 5 splittings on the surface 0.29 eV (31%) too low and the 3 recombinations 0.28 eV (22%) too high. In rev-vdW-DF2, 29 differences between them of over 0.2 eV (0.87 on average) were 58% off, and 86% had the right sign. So rev-vdW-DF2 missed our pass mark (0.2 eV and 25%, with differences under 50% off and 85% right in sign). RPBE met it. Trends between faces are barely tested. No measured case had a halogen, a precursor or a large ligand, or was on Mo or a silicide.", "In all 26 whole reactions that were checked against tabulated enthalpies (of metal halides, carbonyls and RuO₄), all four methods put the way from the gaseous precursor to the film too far uphill, by a mean 1.6 to 1.9 eV a molecule (47% to 57% of the mean size). Their spread doesn't show this error, and how it's shared among the steps is unknown.", "That check is of clean faces. Among spectators only two values were checked, water's binding among O on Ru and CO's barrier to burning among O on Rh (with 0.44 of a layer, against the measured 0.5), and the mean absolute error was 0.18 eV (20% of the mean size) in rev-vdW-DF2, 0.33 (37%) in r²SCAN+rVV10, 0.18 (21%) in optB88-vdW and 0.27 (30%) in RPBE. These are too few for a pass.", "A lower arrangement may exist. A fragment that is no step's reactant has seldom had such a start.", "Of 161 random states and tops on covered faces, a search twice as long from another seed found one lower by over 0.1 eV for 29 (18%), by 1.12 eV at most, and only a higher one for 25. It found one for 1 of the 2 that had none.", "In 14 random cases with no spin in the narrower cells, VASP's r²SCAN+rVV10 gave the saddles' heights over their two ends within 0.008 eV of this program's on average (1.0% of their mean size), and 0.04 eV at worst."], "outcome": "The top is a saddle that was converged on DFT's forces, with a negative curvature along its mode. DFT relaxations from its two sides gave the structures before and after it. Those could stop at 0.05 eV/Å, so either may be a shelf and no true minimum. It's the highest point of a path of several stages, not all of which DFT followed.", "top_above_the_reactants_eV": {"covered": {"rev-vdW-DF2": 1.93, "r²SCAN+rVV10": 2.13, "optB88-vdW": 1.9, "RPBE": 1.93, "range": "0.23 eV, 12% of their mean size (0.23 eV without RPBE)"}, "clean": {"rev-vdW-DF2": 1.1, "r²SCAN+rVV10": 1.16, "optB88-vdW": 1.01, "RPBE": 0.86}}, "rates": {"about": "By transition-state theory, at kT/h over the highest in free energy of the top and the two sides, with no tunnelling, diffusion or count of equivalent paths. Where two fragments meet, a constant is per site, and is to be multiplied by both coverages. The adsorbate's atoms vibrate harmonically on a rigid slab, with imaginary modes and those under 50 cm⁻¹ raised to that, which understates the entropy of what is loosely bound. They leave out the layer's own vibrations and the entropy of its arrangements. The products apart have no energy here, so no rise to them is counted.", "°C": [200, 300, 400], "forward": {"rev-vdW-DF2_zero_point_change_to_the_top_eV": -0.02, "rev-vdW-DF2_prefactor_over_the_top_at_300_°C_per_s": "1.4e+13", "log10_rate_constant_per_s": {"rev-vdW-DF2": [-7.2, -3.6, -1.1], "r²SCAN+rVV10": [-9.3, -5.4, -2.6], "optB88-vdW": [-6.9, -3.3, -0.8], "RPBE": [-7.2, -3.6, -1.1], "range": [2.4, 2.1, 1.8], "range_without_RPBE": [2.4, 2.1, 1.8]}}}, "in_rev-vdW-DF2": {"apart": {"MoH2Cp2*": "Mo to 4 Mo; C to 1 Mo (×2); C to 2 Mo (×3); H to 1 Mo (×2)", "H*": "H to 3 Mo"}, "along_the_path": {"before": {"eV_against_the_top_on_the_structures_mesh": -0.19, "parting_Mo1–C8_Å": 2.56, "forming_C6–H24_Å": 2.14, "bonded": "Mo to 4 Mo; C to 1 Mo (×4); C to 2 Mo; H to 1 Mo; H to 2 Mo; H to 3 Mo"}, "top": {"eV_against_the_top_on_the_structures_mesh": 0.0, "parting_Mo1–C8_Å": 2.49, "forming_C6–H24_Å": 1.55, "bonded": "Mo to 4 Mo; C to 2 Mo (×3); C to 1 Mo (×2); H to 1 Mo; H to 2 Mo (×2)"}, "after": {"eV_against_the_top_on_the_structures_mesh": -0.17, "parting_Mo1–C8_Å": 2.47, "forming_C6–H24_Å": 1.17, "bonded": "Mo to 4 Mo; C to 2 Mo (×3); C to 1 Mo (×2); H to 1 Mo (×2); H to 2 Mo"}}, "at_the_top": {"bonds_to_the_slab_Å": {"Mo1–Mo(s)": [2.61, 2.83, 2.89, 3.28], "C2–Mo(s)": [2.3, 2.69], "C4–Mo(s)": [2.38, 2.58], "C6–Mo(s)": [2.36], "C8–Mo(s)": [2.28], "C10–Mo(s)": [2.31, 2.61], "H22–Mo(s)": [1.93], "H23–Mo(s)": [2.01, 2.06], "H24–Mo(s)": [1.8, 1.99]}, "own_bonds_Å": {"C2–C4": 1.49, "C4–C6": 1.47, "Mo1–C8": 2.49, "C6–C8": 1.5, "C2–C10": 1.47, "C8–C10": 1.49, "Mo1–C12": 2.38, "Mo1–C14": 2.37, "C12–C14": 1.42, "Mo1–C16": 2.36, "C14–C16": 1.43, "Mo1–C18": 2.34, "C16–C18": 1.42, "Mo1–C20": 2.37, "C12–C20": 1.42, "C18–C20": 1.44, "Mo1–H22": 1.86, "Mo1–H23": 1.8}, "bader_charge_e": -1.32, "bader_charges_e": {"Mo1": 0.85, "C2": -0.24, "C4": -0.24, "C6": -0.12, "C8": -0.33, "C10": -0.23, "C12": -0.11, "C14": -0.12, "C16": -0.12, "C18": -0.14, "C20": -0.14}, "work_function_eV": {"the_layer_alone": 4.84, "with_it": 3.94}, "wavenumbers_cm-1": "597i 49 62 70 107 122 139 155 175 210 290 293 308 326 334 360 449 471 570 574 577 665 710 725 776 778 790 796 804 812 819 826 859 867 885 896 901 924 931 948 983 1001 1016 1032 1044 1049 1061 1106 1134 1152 1203 1228 1240 1264 1290 1295 1346 1353 1401 1416 1460 1568 2807 3014 3040 3050 3062 3117 3124 3139 3142 3153", "to_the_nearest_spectators_Å": ["H23–H(l) 2.06", "H24–H(l) 2.12", "H24–H(l) 2.19"], "structure_Å": "Mo1 0.00 0.00 2.20; C2 3.21 -3.61 2.02; H3 3.40 -4.52 2.60; C4 4.18 -2.48 2.08; H5 5.14 -2.59 2.58; C6 3.42 -1.24 2.27; H7 3.82 -0.48 2.94; C8 1.95 -1.55 2.28; H9 1.43 -1.32 3.24; C10 1.87 -3.02 2.01; H11 1.03 -3.56 2.47; C12 -0.98 0.35 4.34; H13 -1.73 -0.33 4.73; C14 -1.24 1.51 3.55; H15 -2.21 1.87 3.25; C16 0.02 2.12 3.24; H17 0.15 3.07 2.71; C18 1.05 1.33 3.82; H19 2.11 1.55 3.78; C20 0.42 0.25 4.52; H21 0.93 -0.51 5.11; H22 -0.64 -1.71 1.86; H23 -1.67 0.02 1.55; H24 3.41 -0.13 1.18; Mo(s) -1.27 -1.36 0.07; Mo(s) -2.11 1.26 0.03; Mo(s) 1.42 -1.33 0.07; Mo(s) 0.61 1.32 0.04; Mo(s) 2.33 -3.85 -0.09; Mo(s) 5.00 -3.82 0.03; Mo(s) 4.15 -1.29 0.02; Mo(s) 3.30 1.41 -0.08; H(l) -3.65 0.38 1.06; H(l) 4.64 1.59 1.29; H(l) 5.57 -0.43 0.99"}}, "notes": ["Some of the clean face's values are from a cell of another width."], "doubts": ["Some of these results are doubtful; see the notes after them."], "notes_on_the_results": {"doubts": ["MoH2Cp2* has a ring that lies on the surface, and holds its Mo by only one carbon, so it's well on the way to splitting.", "In rev-vdW-DF2 1 of 7 starts of MoH2Cp2* didn't stay as they were. The lowest of those became MoH2(cyclo[CCHCHCHCH])(Cp)* + H*, 0.32 eV above the given state, which may be short-lived.", "MoH2Cp2* on the clean face has a ring that lies on the slab, and holds its Mo by only one carbon, so it's well on the way to splitting.", "In rev-vdW-DF2 2 of 5 starts of MoH2Cp2* on the clean face didn't stay as they were. The lowest of those became MoH2(cyclo[CCHCHCHCH])(Cp)* + H*, 0.69 eV below the given state, which may be short-lived.", "On PET-MAD 19 of 64 starts of MoH2Cp2* on the clean face broke up, so it may split as it lands. Its state is only the lowest that stayed whole.", "Past the top the new bond has formed, but the products are still joined. DFT didn't follow the rest of the way, so the barrier may be too low.", "On the clean face, the new bond has already formed in the minimum before the top. DFT didn't follow the way there, so the barrier may be too low."]}, "run_times": ["a search for a fragment's layers with the learned potential PET-MAD (142 atoms): 2,122 s on 16 vCPUs (AMD EPYC).", "anneals by molecular dynamics, and relaxations with a learned potential, and not DFT (120 atoms): 104 s on one shared H100.", "relaxations with a learned potential, and not DFT (120 atoms): 1 s on one shared H100.", "rev-vdW-DF2 relaxation of a slab in our DFT code, 4 runs (120 atoms): 72 to 83 s each on 16 vCPUs (AMD EPYC).", "rev-vdW-DF2 single point on a slab in our DFT code, with a search for lower electronic states, 4 runs (120 to 144 atoms): 46 to 912 s each on 16 vCPUs (AMD EPYC).", "a search for a fragment's poses with the learned potential PET-MAD (123 atoms): 732 s on 16 vCPUs (AMD EPYC).", "a search for a step's saddles with the learned potential PET-MAD, 4 runs (124 to 144 atoms): 1,518 to 10,569 s each on 16 vCPUs (AMD EPYC, Intel Xeon).", "a search for a fragment's poses among spectators with the learned potential PET-MAD (143 atoms): 1,099 s on 16 vCPUs (AMD EPYC).", "rev-vdW-DF2 search for a saddle and its ends in our DFT code, with the learned potential PET-MAD choosing the steps, 2 runs (144 atoms): 2,302 to 2,855 s each on 16 vCPUs (AMD EPYC).", "r²SCAN+rVV10 single point on a slab in our DFT code, with a search for lower electronic states, 2 runs (120 to 144 atoms): 276 to 484 s each on 16 vCPUs (AMD EPYC).", "optB88-vdW single point on a slab in our DFT code, with a search for lower electronic states, 2 runs (120 to 144 atoms): 72 to 151 s each on 16 vCPUs (AMD EPYC).", "RPBE single point on a slab in our DFT code, with a search for lower electronic states, 2 runs (120 to 144 atoms): 81 to 103 s each on 16 vCPUs (AMD EPYC).", "rev-vdW-DF2 force constants of an adsorbate by finite differences in our DFT code, 4 runs (144 atoms): 1,784 to 2,084 s each on 16 vCPUs (AMD EPYC)."]}